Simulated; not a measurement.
{"film": "amorphous MgAl₂O₄", "guest": "Mo", "charge": "+3", "method": "Plane-wave PAW DFT in our DFT code, at Γ, in fixed periodic cells with one added atom of the guest. Many starts were proposed by a learned potential, and r²SCAN found every structure here, with a cutoff of 330 eV, coarse grids and a held total spin. Energies are single points at those structures, with a free spin and the program's search for lower electronic states, in r²SCAN, r²SCAN+rVV10 and PBEsol at 570 eV, and in HSE06 and DD-PBE0 at 510 eV. (The cutoffs are smooth, and the program's warnings quote their upper ends, 10% higher.) Another method may prefer another site, spin or path than r²SCAN's. DD-PBE0 is PBE0 with 1/ε∞ of exact exchange, here 0.36. A full shell with a wide gap was tested for a magnetic state only in r²SCAN. There is no spin–orbit coupling, and no thermal or zero-point term. A cell's highest filled and lowest empty Kohn–Sham levels are given where they lie at the guest, shifted for its images, which can put them outside the gap.", "cells": "The film is modelled by 6 periodic cells, with no surface, which were chosen from 8 for a low energy and a wide gap. First the learned potential PET-MAD-S 1.6 quenched them from the melt at a median rate of about 60 K/ps, with springs to keep hot anions from pairing. r²SCAN, in an earlier build of our DFT code, then aged each by keeping whichever of over 100 local disturbances lowered it, and r²SCAN+rVV10 relaxed it to zero stress. This record uses 2 of them.", "check_against_measurements": "This film and charge haven't been checked. In the method's main check, which it missed, singly charged ions' barriers in SiO₂ and As₂Se₃ were about a quarter too low. Six looser comparisons were from 56% too low to 31% too high, and four disputed or doubtful measurements were missed by factors of 2 to 9.", "known_errors": "Cells' barriers scatter by a median 21% of their mean. A missed chain leaves a barrier too high, and a missed site too low. Searched twice as hard from another seed, 11 barriers under 2.8 eV moved by a mean of 7% (37% at worst). Higher ones are usually too high: 11 moved by a mean of 12% (39% at worst), mostly downwards. The RPA, at r²SCAN's structures, differed from 113 full shells' barriers by a mean of 4%, and VASP's r²SCAN from 14 barriers by 1%. In cells four times as large, 9 barriers at charge +1 moved by a mean of 1.4%, and 3 other saddles weren't found again. Real films have rarer and deeper traps, and other defects, than a few small cells do.", "film_alone": {"atoms_in_a_cell": {"Al": 30, "Mg": 15, "O": 60}, "density_g_per_cm3": 3.11, "r²SCAN_permittivity_at_Γ_as_a_median_of_three_cells": {"static": 8.49, "optical": 2.79}, "gap_at_Γ_eV": {"r²SCAN": 4.29, "r²SCAN+rVV10": 4.22, "PBEsol": 3.54, "HSE06": 5.33, "DD-PBE0": 7.17}}, "definitions": "A cell's barrier is the highest top on the lowest chain of hops found that takes the guest from its lowest site to a site at least 10 Å away, and counts from the lowest site. The search, in r²SCAN, pulled the guest from the low sites in many directions, ran elastic bands between some of them, converged the saddles that mattered, and relaxed to both sides of each. The other methods were run only at the first site and r²SCAN's one or two highest tops, so they can miss their own highest. It's that atom's own barrier, with no field and no other defect. The charge is the whole cell's, and the barrier has no correction for its images. The film's strain energy is that of its atoms as they stand, with the guest taken away, over the untouched film. Its lasting change compares the last site with the first, each emptied and relaxed. Two of the film's atoms count as bonded up to 0.33 Å over their covalent radii's sum, unless both are Si, Ge, B or P and they share two or more N, O or C neighbours. A bond is listed as broken or made only if their distance also changes by over 0.5 Å, and a metal's contacts with metals, Si or Ge aren't listed.", "this_charge's_mean_energy_over_the_stablest_at_mid-gap_eV": {"r²SCAN": 0.0, "HSE06": 0.0}, "methods_spread_percent_of_r²SCAN's": 5, "methods_agree_on_the_cells'_order": true, "rates": {"about": "log₁₀ of the rate a second of such a move, from each method's mean barrier, with an assumed prefactor of 10¹³ a second, no field, and the film and the charge unchanged. An error of 0.2 eV is 1.5 powers of ten at 400 °C.", "100 °C": {"r²SCAN": -31.4, "r²SCAN+rVV10": -32.0, "PBEsol": -30.2, "HSE06": -29.9, "DD-PBE0": -30.5, "r²SCAN's_slowest_and_fastest_cells": [-33.0, -29.9]}, "400 °C": {"r²SCAN": -11.6, "r²SCAN+rVV10": -11.9, "PBEsol": -11.0, "HSE06": -10.8, "DD-PBE0": -11.1, "r²SCAN's_slowest_and_fastest_cells": [-12.5, -10.8]}}, "by_cell": {"cell 1": {"search": "5 paths that a learned potential proposed, 222 pulls and 13 bands met 131 sites and 31 converged saddles, in 9,364 force calls, of which the last 4,775 gained little or nothing.", "r²SCAN": {"lowest_site": {"film's_bonds_changed": {"broken": {"Al–O": 1, "Mg–O": 6}, "made": {"Mg–O": 3}}, "neighbours_Å": "O 2.04, O 2.09, O 2.10, O 2.14, O 2.16, O 2.31", "guest's_Bader_charge_e": 1.86, "cell's_moment_μB": 3.0, "guest's_Hirshfeld_moment_μB": 2.39, "highest_filled_level": {"over_the_film's_valence_edge_eV": 0.94, "share_on_the_guest": 0.67}, "film's_strain_energy_eV": 7.23, "atoms_within_3.6_Å_of_the_guest_xyz": "O -0.78 -1.88 -0.13; O 1.12 1.57 -0.81; O 0.65 -0.66 -1.89; O 1.66 -1.20 0.63; O -1.83 0.93 -0.69; O -0.78 1.27 1.76; Al 0.66 -2.73 0.54; Al 2.12 1.95 0.62; Al -2.20 1.92 0.80; Al 1.47 1.03 -2.51; Al -0.22 -2.40 -1.96; Mg 2.43 -1.42 -1.30; Mg -1.08 1.78 -2.32; O 2.56 0.88 1.98; Al -3.13 -0.12 -1.50; O 1.30 -3.08 -1.16; O 0.31 -2.69 2.30; O 1.05 3.13 1.34"}, "highest_top": {"distance_from_the_lowest_site_Å": 5.7, "film's_bonds_changed_since_then": {"broken": {"Al–O": 1, "Mg–O": 6}, "made": {"Al–O": 1, "Mg–O": 11}}, "neighbours_Å": "O 1.95, O 2.02, O 2.02, O 2.05, O 2.10, O 2.69", "guest's_Bader_charge_e": 1.75, "cell's_moment_μB": 3.0, "guest's_Hirshfeld_moment_μB": 2.22, "highest_filled_level": {"over_the_film's_valence_edge_eV": 0.35, "share_on_the_guest": 0.64}, "lowest_empty_level": {"over_the_film's_valence_edge_eV": 2.55, "share_on_the_guest": 0.5}, "film's_strain_energy_eV": 7.11, "atoms_within_3.6_Å_of_the_guest_xyz": "O -1.58 1.03 -0.50; O 1.21 1.62 -0.01; O -0.57 -1.55 -1.17; O 0.37 0.33 1.99; O 1.85 -0.99 0.13; Al 1.28 -1.59 -1.47; O 1.56 0.06 -2.19; Al 1.69 -0.86 1.92; Mg -2.64 -0.85 0.26; Al 0.57 2.22 1.69; Al 2.78 0.57 -0.82; Al -0.68 2.72 -0.95; O -0.85 2.94 0.92; Al -1.89 -1.41 -2.39; O -2.19 -1.99 1.68; O 1.07 -2.42 2.24; Mg -2.56 2.07 1.17"}, "hops": [{"top_eV": 3.31, "neighbours_at_the_top_Å": "O 1.97, O 2.00, O 2.13, O 2.31, O 2.33, O 2.38, Mg 2.65", "next_site_eV": 0.69, "neighbours_there_Å": "O 2.05, O 2.05, O 2.12, O 2.17, O 2.19, O 2.32", "guest_moves_Å": 1.7, "film's_largest_move_Å": 4.6, "lesser_sites_passed": 2}, {"top_eV": 2.12, "neighbours_at_the_top_Å": "O 1.98, O 2.07, O 2.13, O 2.33, O 2.46, O 2.49, O 2.63", "next_site_eV": 0.76, "neighbours_there_Å": "O 2.06, O 2.08, O 2.09, O 2.18, O 2.23, O 2.33, Al 2.58", "guest_moves_Å": 1.7, "film's_largest_move_Å": 1.3, "lesser_sites_passed": 1}, {"top_eV": 1.91, "neighbours_at_the_top_Å": "O 1.96, O 2.04, O 2.08, O 2.15, O 2.56", "next_site_eV": 1.13, "neighbours_there_Å": "O 2.03, O 2.08, O 2.11, O 2.15, O 2.22, O 2.32", "guest_moves_Å": 1.8, "film's_largest_move_Å": 1.4, "lesser_sites_passed": 1}, {"top_eV": 3.41, "neighbours_at_the_top_Å": "O 1.95, O 2.02, O 2.02, O 2.05, O 2.10, O 2.69", "next_site_eV": 0.87, "neighbours_there_Å": "O 2.01, O 2.02, O 2.11, O 2.12, O 2.17, O 2.18", "guest_moves_Å": 3.4, "film's_largest_move_Å": 1.8, "lesser_sites_passed": 8}, {"top_eV": 2.61, "neighbours_at_the_top_Å": "O 1.90, O 1.99, O 2.02, O 2.05", "next_site_eV": 1.22, "neighbours_there_Å": "O 2.01, O 2.02, O 2.08, O 2.15, O 2.15, O 2.24", "guest_moves_Å": 2.7, "film's_largest_move_Å": 1.2, "lesser_sites_passed": 6}, {"top_eV": 2.82, "neighbours_at_the_top_Å": "O 2.05, O 2.11, O 2.15, O 2.21, O 2.50, O 2.66", "next_site_eV": 2.26, "neighbours_there_Å": "O 2.05, O 2.11, O 2.16, O 2.25, O 2.30, O 2.46", "guest_moves_Å": 2.0, "film's_largest_move_Å": 1.1, "lesser_sites_passed": 1}], "film's_bonds_changed_at_the_end": {"broken": {"Al–O": 2, "Mg–O": 5}, "made": {"Al–O": 3, "Mg–O": 8}}, "lasting_change_in_the_film_eV": -0.74}}, "cell 2": {"search": "6 paths that a learned potential proposed, 182 pulls and 14 bands met 148 sites and 27 converged saddles, in 9,038 force calls, of which the last 4,657 gained little or nothing.", "r²SCAN": {"first_site": {"film's_bonds_changed": {"broken": {"Mg–O": 4}, "made": {"Mg–O": 4}}, "neighbours_Å": "O 2.04, O 2.06, O 2.10, O 2.15, O 2.27, O 2.30", "guest's_Bader_charge_e": 1.94, "cell's_moment_μB": 3.0, "guest's_Hirshfeld_moment_μB": 2.41, "highest_filled_level": {"over_the_film's_valence_edge_eV": 1.46, "share_on_the_guest": 0.68}, "film's_strain_energy_eV": 7.99, "atoms_within_3.6_Å_of_the_guest_xyz": "O 1.51 0.14 -1.35; O -1.73 -0.60 0.95; O -0.11 2.09 0.10; O 0.92 0.14 1.93; O 0.21 -1.98 -1.10; O -1.64 0.60 -1.50; Al 2.04 -1.63 -1.17; Al -1.41 2.39 -1.07; Al -2.99 0.29 0.11; Al -1.30 -1.77 2.15; O 0.17 -2.65 1.67; Mg -0.18 0.90 -3.23; O -2.69 2.04 0.46; Al 2.24 1.22 2.40; Al 0.69 3.28 1.05; O 3.36 -1.19 0.04; Al 2.62 1.21 -2.10"}, "highest_top": {"distance_from_the_lowest_site_Å": 5.8, "film's_bonds_changed_since_then": {"broken": {"Al–O": 3, "Mg–O": 10}, "made": {"Al–O": 2, "Mg–O": 7}}, "neighbours_Å": "O 1.88, O 1.93, O 1.94, O 2.73, O 2.80, Mg 2.89", "guest's_Bader_charge_e": 1.74, "cell's_moment_μB": 3.0, "guest's_Hirshfeld_moment_μB": 2.38, "highest_filled_level": {"over_the_film's_valence_edge_eV": 0.81, "share_on_the_guest": 0.67}, "lowest_empty_level": {"over_the_film's_valence_edge_eV": 2.44, "share_on_the_guest": 0.54}, "film's_strain_energy_eV": 9.06, "atoms_within_3.6_Å_of_the_guest_xyz": "O -1.07 -1.39 0.68; O -1.09 1.43 -0.69; O 1.51 -1.03 -0.65; O 0.23 1.58 2.22; O 2.36 -0.02 1.50; Mg 0.83 -0.32 2.75; Al -2.76 0.78 -0.47; Al 3.13 -0.26 -0.07; Al 1.42 -1.90 -2.15; Mg -0.55 -3.18 -0.13; O -0.09 -2.70 -2.00; O 3.00 0.80 -1.54; O -1.10 -0.69 3.24; Mg 1.85 2.38 -1.82; Mg 2.22 2.13 1.77; Al -2.00 -1.95 2.20; O -3.31 -0.77 -1.09; O -3.22 0.93 1.24; Al -1.46 3.24 -0.36"}, "hops": [{"top_eV": 2.75, "neighbours_at_the_top_Å": "O 1.94, O 1.95, O 1.98, O 2.43, O 2.66", "next_site_eV": 1.23, "neighbours_there_Å": "O 2.04, O 2.13, O 2.14, O 2.16, O 2.18, O 2.44", "guest_moves_Å": 2.6, "film's_largest_move_Å": 3.7, "lesser_sites_passed": 4}, {"top_eV": 3.06, "neighbours_at_the_top_Å": "O 1.87, O 2.00, O 2.10, O 2.21, O 2.68", "next_site_eV": 0.33, "neighbours_there_Å": "O 2.03, O 2.07, O 2.13, O 2.21, O 2.22", "guest_moves_Å": 4.3, "film's_largest_move_Å": 1.8, "lesser_sites_passed": 5}, {"top_eV": 3.18, "neighbours_at_the_top_Å": "O 1.88, O 1.93, O 1.94, O 2.73, O 2.80, Mg 2.89", "next_site_eV": 1.05, "neighbours_there_Å": "O 2.00, O 2.07, O 2.08, O 2.10, O 2.17, O 2.38", "guest_moves_Å": 4.7, "film's_largest_move_Å": 2.0, "lesser_sites_passed": 6}, {"top_eV": 2.42, "neighbours_at_the_top_Å": "O 1.90, O 1.99, O 2.04, O 2.19, O 2.55", "next_site_eV": 1.25, "neighbours_there_Å": "O 2.00, O 2.06, O 2.20, O 2.25, O 2.27, O 2.29", "guest_moves_Å": 2.5, "film's_largest_move_Å": 1.8, "lesser_sites_passed": 4}, {"top_eV": 2.77, "neighbours_at_the_top_Å": "O 1.87, O 2.08, O 2.10, O 2.17, O 2.77", "next_site_eV": 1.14, "neighbours_there_Å": "O 2.00, O 2.07, O 2.15, O 2.18, O 2.23, O 2.33", "guest_moves_Å": 1.0, "film's_largest_move_Å": 1.4, "lesser_sites_passed": 2}, {"top_eV": 2.47, "neighbours_at_the_top_Å": "O 2.02, O 2.08, O 2.09, O 2.21, O 2.32", "next_site_eV": 0.45, "neighbours_there_Å": "O 2.05, O 2.07, O 2.09, O 2.17, O 2.24, O 2.27", "guest_moves_Å": 2.5, "film's_largest_move_Å": 2.1}], "film's_bonds_changed_at_the_end": {"broken": {"Al–O": 1, "Mg–O": 6}, "made": {"Mg–O": 5}}, "lasting_change_in_the_film_eV": -3.9}}}, "run_times": ["further relaxations at one charge, in r²SCAN at the searches' cutoff, in our DFT code, 2 runs (106 atoms): 96 to 148 s each on one H100.", "a stretch of the search for hops, in r²SCAN at the searches' cutoff, in our DFT code, 7 runs (106 atoms): 496 to 1,664 s each on one H100.", "searches for saddles and their ends with a learned potential, and not DFT, 6 runs (106 atoms): 619 to 856 s each on one shared H100.", "saddles from proposed paths, in r²SCAN at the searches' cutoff, in our DFT code, 3 runs (106 atoms): 196 to 367 s each on one H100.", "single points in r²SCAN, with the search for lower states, in our DFT code, 9 runs (105 to 106 atoms): 34 to 504 s each on 8 vCPUs (AMD EPYC 9755, Intel Xeon).", "single points in r²SCAN, then r²SCAN+rVV10, then PBEsol, with the search for lower states, in our DFT code, 6 runs (106 atoms): 160 to 347 s each on 8 vCPUs (AMD EPYC, Intel Xeon).", "single points in HSE06, then DD-PBE0, with the search for lower states, in our DFT code, 6 runs (106 atoms): 26 to 38 s each on one H100.", "relaxations of the film with the guest taken out, in r²SCAN at the searches' cutoff, in our DFT code, 3 runs (105 atoms): 275 to 695 s each on 4 vCPUs (AMD EPYC 9755, Intel Xeon).", "bands that could complete a lower chain, in r²SCAN at the searches' cutoff, in our DFT code (106 atoms): 52 s on one H100."]}